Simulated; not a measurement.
{"formula": "BaAg2Cl6", "space_group": "Immm", "property": "orbital make-up of the electronic states", "method": {"name": "r²SCAN+rVV10, with Löwdin's projections of the states", "program": "our DFT code", "known_error": "In our tests on 61 crystals, our DFT code and VASP agreed within 0.05 eV on a centre and 1 point on a share nine times in ten, but another choice of orbitals often changes a share by 10 to 60% of itself, and typically moves a centre by 0.1 eV, or by 0.3 for an early metal's d and 0.7 for a metal's p."}, "notes": ["Our DFT code projects the states on free atoms' orbitals, made orthogonal by Löwdin's method, and our own script averages over energy, so counts and shares are approximate.", "A shell's centre is the mean energy of the middle 80% of its filled states, over all its element's atoms, and its marks are the means around their 10% and 90% points. Its count includes its share of the bonds, so a formally empty shell has one too.", "Energies are from the Fermi level, and states are counted down to −12 eV, or −17 for Ba 5p and Cl 3p. A shell may have gaps between its marks, so its centre is a mean and needn't be a level. Weight in a distant band can pull a mark far out, and the centre too.", "Densities of states are of both spins, and are converged to about 5%, except beside narrow peaks and in dips. Those at the Fermi level are averaged over about 0.1 eV, so beside a steep edge they take in its tail.", "The rest of the states lies in shells that aren't named, such as most elements' outer s, or in no orbital, as between the atoms. Most metals' empty p shells aren't projected on, so their neighbours' counts and shares take in part of that weight.", "The empty d shell of Ba is projected on for the shares, and not for the counts.", "The d shell of Ba is wide enough to take in part of the neighbours' states, so its weight at the Fermi level can be too high.", "These states are calculated without spin–orbit coupling, which would split Ba 5p."], "caution": "The crystal's structure or ground state is in some doubt; see the notes after the results.", "structure": {"cell": {"a": 5.212, "b": 5.654, "c": 15.888}, "sites": [["Ag", "4i", 0, 0, 0.2536], ["Ba", "2b", 0, 0.5, 0.5], ["Cl", "4i", 0, 0, 0.1032], ["Cl", "4i", 0, 0, 0.4037], ["Cl", "4j", 0.5, 0, 0.2461]], "relaxed_in": "r²SCAN+rVV10", "starting_structure": "a calculated one from the Alexandria database"}, "values": {"filled_shells": {"Ag 4d": {"electrons_per_atom": 9.5, "centre_eV": -3.38, "lower_mark_eV": -4.8, "upper_mark_eV": -1.4}, "Ba 5p": {"electrons_per_atom": 6.0, "centre_eV": -11.36, "lower_mark_eV": -11.6, "upper_mark_eV": -11.1}, "Cl 3p": {"electrons_per_atom": 5.6, "centre_eV": -2.34, "lower_mark_eV": -4.6, "upper_mark_eV": -1.0}}, "states_at_the_fermi_level_per_eV_per_atom": 0.33, "mean_states_per_eV_per_atom_in_ranges_from_the_fermi_level": {"−1.5 to 0 eV": 0.85, "−0.3 to 0 eV": 0.37, "0 to 0.3 eV": 0.39, "0 to 1.5 eV": 0.15}, "shares_at_the_fermi_level_percent": {"Cl 3p": 62, "Ag 4d": 33, "Ba 5d": 1, "the rest": 4}, "states_at_the_fermi_level_per_eV_per_atom_of_its_element": {"Ag 4d": 0.5, "Ba 5d": 0.023, "Cl 3p": 0.31}}, "ground_state": {"method": "r²SCAN+rVV10", "program": "our DFT code", "energy_above_hull_meV_per_atom": 22, "magnetic_order": "none"}, "notes_on_the_results": {"notes": ["Within 1.5 eV of the Fermi level the density of states, per eV and atom and averaged over about 0.1 eV, is highest (1.79) at −1.35 eV. It stays above half of that from −2.93 to −0.93 eV, which reaches beyond those 1.5 eV. Within 1.5 eV of the Fermi level it is lowest (0.000) at the upper end of that range.", "The remaining notes are on the crystal's structure and ground state.", "By the formula's charges, there are holes on its Ag or its anions, which r²SCAN+rVV10 may spread too far. So the real crystal may have moments or a gap, as most other salts with such holes do in our calculations."]}, "run_times": {"this_property": ["Our DFT code, r²SCAN+rVV10 single point with density of states, 2 runs (9 atoms, 7×7×7 k-mesh, 13×13×13 k-mesh for the density of states): 40 to 42 s each on 16 vCPUs (Intel Xeon).", "Of these, the runs added for the analysis of the shells (methods run: r²SCAN+rVV10) used 11 vCPU-minutes.", "Of these, the runs added for the analysis of the Fermi level (methods run: r²SCAN+rVV10) used 11 vCPU-minutes.", "A calculation may also rest on runs that weren't added for it."]}}